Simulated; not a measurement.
{"formula": "CuGa2Se4", "space_group": "I-42m", "property": "optical response and colour of a metal", "method": {"name": "r²SCAN", "program": "dft", "known_error": "In our tests on 21 metals, its reflectance near 633 nm missed the measured one by 4 percentage points in the median, but by 19 to 28 in copper, TiN and AuAl₂, and in an earlier test by 38 in VN."}, "notes": ["The spectrum is that of independent particles, without local fields or spin–orbit coupling. The free electrons' damping isn't calculated, but taken as 0.1 eV. The transitions between bands are smeared by 0.1 eV, and their lifetimes, which would smooth peaks and dips, are left out.", "A reflectance is a flat surface's at normal incidence, and the colour is that of its mirror reflection in daylight. They and ε are means over polarisations. The film is free-standing and has that mean ε, and the sunlight is AM1.5G. The sphere is far smaller than the wavelength, and a value for a range is a mean over photon energy. The dip is the lowest clear local minimum from 390 to 750 nm, and its place is only rough.", "The lowest plasmon is taken as the first energy at which ε₁ rises through zero with an ε₂ under 2, or under 5 if that zero is sharp. The strongest peak of energy loss can lie far higher."], "structure": {"cell": {"a": 5.315, "c": 11.577}, "sites": [["Cu", "2a", 0, 0, 0], ["Ga", "4d", 0, 0.5, 0.25], ["Se", "8i", 0.2376, 0.2376, 0.3808]], "relaxed_in": "r²SCAN", "starting_structure": "a calculated one from the Open Quantum Materials Database"}, "values": {"unscreened_plasma_energy_of_free_electrons_eV": 2.66, "least_unscreened_plasma_energy_over_polarisations_eV": 1.82, "polarisation_of_plasmon_and_onset": "across c", "lowest_plasmon_eV": 1.28, "interband_onset_eV": null, "width_of_clear_window_above_plasmon_eV": 0.0, "reflectance_percent": {"450 nm": 22, "550 nm": 16, "633 nm": 14, "650 nm": 13}, "permittivity_at_633_nm": {"ε1": 4.4, "ε2": 1.4}, "dip_in_reflectance": {"wavelength_nm": 680, "reflectance_percent": 12}, "interband_ε2": {"0.5 eV": 9.4, "0.75 eV": 4.5, "1 eV": 0.91, "1.25 eV": 0.97, "1.5 eV": 2.2, "2 eV": 1.3, "3 eV": 2.1, "5 eV": 9.1}, "colour_CIELAB": {"L*": 47, "a*": -1, "b*": -11, "C*": 11}, "sunlight_absorbed_by_an_opaque_piece_percent": 72, "daylight_through_a_10_nm_film_percent": 84, "width_of_hyperbolic_range_eV": 0.37, "absorption_of_a_small_sphere_in_water_um2_per_um3": {"400 to 700 nm": 3.7, "700 to 1350 nm": 15}, "mean_interband_ε2_from_800_to_2500_nm": 2.9}, "ground_state": {"method": "r²SCAN", "program": "dft", "energy_above_hull_meV_per_atom": 35, "magnetic_order": "none"}, "notes_on_the_results": {"notes": ["The free electrons' plasma energy is 2.66 eV (3.0 across c and 1.8 along c). The plasmon is given for light polarised across c, where the crystal conducts best. With the transitions between bands, the lowest plasmon lies at 1.28 eV, where that polarisation's ε₁ rises through zero and ε₂, with the free electrons' part, is 1.7. By axis, the lowest plasmons are: 1.28 eV across c and 0.76 eV along c.", "Up to 8 eV, the mean ε₂ of the transitions between bands has local peaks of 2.2 at 1.5 eV and 11 at 5.3 eV. For light polarised across c, the ε₂ of the transitions between bands is already over 1 at 0.3 eV, the lowest energy that is looked at, so no onset is given. But it falls under 1 higher up. Counting only energies below 5 eV, it stays there longest from 2.03 eV, and that stretch ends at 2.61 eV. It is over 1 at the plasmon, so no clear window, in which it would stay under 1, opens there.", "At 633 nm, depending on the polarisation, it reflects 10% across c and 20% along c, a contrast of 10 points.", "Between 0.5 and 5 eV, a small sphere of it in water absorbs with its most prominent peak at 1.11 eV, where its cross-section for each volume is 73 μm² per μm³ and ε is −3.6 + 1.1i for the polarisation that absorbs most. The sphere's plasmon needs ε₁ near −3.5 and a small ε₂.", "From 0.83 eV to 1.20 eV the crystal is hyperbolic: ε₁ is negative for one polarisation and positive for another, and in both larger in size than ε₂. The loss matters least at 1.08 eV, where ε is −4.5 + 1.2i across c and 4.9 + 0.35i along c. Its lower end is set by the positive ε₁, and just beyond it ε is 1.1 + 1.4i along c. Its upper end is set by the negative ε₁, and just beyond it ε is −1.1 + 1.3i across c."]}, "run_times": {"this_property": ["r²SCAN single point with independent-particle optics (7 atoms, 392 k-points, 196-point k-mesh for the optics, 102 bands, k·p interpolation between the k-points): 65 s on 4 vCPUs (AMD EPYC)."]}}